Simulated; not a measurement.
{"material": "amorphous Fe₄₀B₃₅Co₂₅", "nominal_atomic_percent": {"B": 35.0, "Co": 25.0, "Fe": 40.0}, "how_its_cells_were_made": "The learned potential PET-OMat-S 1.0 cooled 4 melts of about 100 atoms (starting temperature 2400 to 2700 K) at 67 to 73 K/ps, with its pressure corrected to DFT's, to 45% of their starting temperature, and then to 300 K in a few ps. VASP, in r²SCAN at one k-point, with collinear spin from a ferromagnetic start, then relaxed each glass's atoms and volume at 0 K. So fast a quench leaves more disorder than a real glass has, and the composition may really crystallise or unmix.", "cell": "Number 4 of 4. One cell's values scatter about the glass's.", "atoms_in_the_cell": {"B": 35, "Co": 25, "Fe": 40}, "structure": {"method": "A learned potential's quench, relaxed in r²SCAN by VASP.", "cubic_cell_side_angstrom": 9.721, "positions_angstrom": {"B": [[2.69, 2.07, 5.17], [2.49, 0.07, 9.04], [3.98, 4.73, 2.63], [8.94, 2.58, 8.76], [7.32, 9.64, 6.75], [4.32, 7.28, 8.67], [8.78, 4.15, 4.93], [2.59, 4.96, 9.49], [0.61, 7.28, 6.44], [1.07, 3.27, 2.83], [2.91, 3.06, 2.14], [2.44, 3.46, 6.24], [7.36, 8.77, 0.42], [0.02, 5.41, 1.77], [0.55, 9.31, 9.24], [5.38, 2.22, 1.36], [0.34, 5.79, 7.35], [6.39, 2.93, 6.96], [7.39, 7.93, 4.13], [5.25, 1.52, 4.47], [1.57, 2.06, 1.42], [8.82, 4.39, 8.86], [7.34, 4.89, 4.18], [2.25, 3.28, 0.31], [4.21, 7.89, 2.38], [0.62, 9.69, 3.5], [5.89, 5.11, 0.59], [4.35, 0.58, 8.72], [7.53, 7.34, 1.54], [6.68, 6.42, 4.56], [0.42, 7.31, 8.31], [6.12, 6.55, 7.7], [5.08, 8.73, 6.11], [7.42, 1.57, 6.19], [3.56, 4.8, 6.38]], "Co": [[8.33, 6.37, 3.06], [2.56, 7.84, 5.59], [2.59, 8.76, 3.34], [3.82, 0.33, 5.1], [2.25, 1.51, 3.28], [7.42, 2.76, 0.67], [8.71, 1.38, 4.6], [3.45, 1.52, 0.6], [1.28, 7.03, 2.02], [1.15, 8.98, 7.38], [0.62, 5.13, 3.72], [7.95, 5.35, 0.85], [8.67, 0.62, 0.39], [4.61, 2.8, 3.18], [7.34, 1.48, 8.21], [8.8, 6.06, 5.61], [3.11, 6.36, 3.48], [8.58, 8.98, 2.8], [2.03, 4.81, 1.7], [8.58, 3.63, 2.98], [3.12, 3.48, 8.23], [6.86, 7.67, 6.18], [8.4, 3.4, 6.79], [5.99, 0.61, 0.41], [0.61, 5.64, 9.49]], "Fe": [[2.46, 6.28, 7.81], [9.27, 7.73, 0.57], [0.86, 3.74, 7.7], [0.71, 2.88, 5.08], [6.24, 8.72, 2.25], [3.86, 6.36, 0.91], [6.34, 4.02, 2.4], [6.94, 1.45, 2.68], [8.43, 8.74, 8.21], [2.7, 3.95, 4.14], [1.4, 9.61, 1.4], [4.11, 8.76, 0.5], [8.17, 6.33, 8.1], [4.49, 2.99, 5.91], [0.63, 7.56, 4.21], [5.02, 7.84, 4.28], [6.56, 5.04, 6.28], [5.37, 0.99, 6.8], [1.42, 0.35, 5.29], [3.59, 8.8, 7.54], [1.65, 5.5, 5.71], [5.76, 6.31, 2.42], [8.91, 8.86, 5.57], [1.15, 1.65, 9.14], [6.8, 4.29, 8.59], [6.26, 6.96, 9.68], [2.69, 1.4, 7.21], [9.53, 1.57, 2.36], [5.18, 2.48, 8.7], [5.95, 8.8, 8.22], [4.34, 3.9, 0.82], [0.07, 3.46, 0.74], [4.47, 0.39, 2.69], [6.58, 0.06, 4.72], [6.73, 2.93, 4.8], [4.51, 6.66, 6.34], [9.51, 1.21, 7.13], [5.03, 5.03, 4.48], [2.06, 7.79, 9.58], [4.65, 5.22, 8.39]]}}, "density": {"method": "The volume that VASP's r²SCAN gave after the learned potential's quench.", "known_error": "Against 31 measured amorphous metals it was 3% high on average, and its root-mean-square error in a change was 9%.", "g_per_cm3": 7.39}}